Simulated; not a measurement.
{"formula": "Ba(PF6)F", "space_group": "P-1", "property": "Seebeck coefficient against doping and temperature", "of": {"carriers": "holes"}, "method": {"name": "Boltzmann equation at a constant relaxation time, on HSE06's bands with spin–orbit coupling, as our own script fitted them to its levels and r²SCAN's", "program": "The DFT code and BoltzTraP2 26.3.1", "known_error": "In our only tests with gaps over 1 eV in r²SCAN, on three oxides and TiCoSb, whose gaps reach 2.2 eV, it fell short of all 14 measured coefficients, typically by a third."}, "notes": ["BoltzTraP2 interpolated the bands from 291 k-points that symmetry leaves distinct, and misses further points near the edges by about 1 meV.", "Each mass is that of one parabolic band with as many holes and the same conductivity or Seebeck coefficient.", "While one sign of carrier conducts, the coefficient depends on how the relaxation time changes with energy, and not on its length. The second set of values has scattering in proportion to the density of states, which in doped crystals missed measurements by more, nearly always falling short, and sometimes had the wrong sign.", "The highest power factor is sought among the dopings of 10¹⁷ to 10²¹ per cm³ that give the coefficient the carriers' own sign, and leave the Fermi level within 0.5 eV of the gap.", "Doping only moves the Fermi level in the static crystal's bands, which is crude at 10²¹ per cm³. Phonon drag and polarons are left out, and whether the crystal can be so doped or so heated isn't calculated.", "The remaining notes are on the crystal's structure and ground state.", "The gap of a halide in r²SCAN is typically 25 to 35% too narrow, by our tests."], "caution": "Some of these results are doubtful; see the notes after them.", "structure": {"cell": {"a": 4.705, "b": 7.306, "c": 7.516, "alpha": 106.23, "beta": 102.12, "gamma": 90.3}, "sites": [["Ba", "2i", 0.1691, 0.3317, 0.2772], ["P", "2i", 0.3576, 0.1907, 0.7951], ["F", "2i", 0.1096, 0.0691, 0.8459], ["F", "2i", 0.1492, 0.1808, 0.5941], ["F", "2i", 0.2149, 0.386, 0.8942], ["F", "2i", 0.2837, 0.5905, 0.5946], ["F", "2i", 0.3951, 0.6865, 0.2478], ["F", "2i", 0.4367, 0.7954, 0.9973], ["F", "2i", 0.5048, 0.0045, 0.2964]], "relaxed_in": "r²SCAN", "starting_structure": "a guess, made by putting other elements into another crystal's structure, and relaxing or resizing it with learned potentials"}, "values": {"net_doping_per_cm3": [1e+18, 1e+19, 1e+20, 1e+21], "seebeck_coefficient_microvolt_per_K": {"300 K": [718, 520, 320, 107], "600 K": [742, 543, 344, 133], "900 K": [762, 564, 365, 161]}, "seebeck_coefficient_with_scattering_by_density_of_states_microvolt_per_K": {"300 K": [757, 558, 358, 139], "600 K": [763, 564, 364, 146], "900 K": [764, 565, 365, 152]}, "seebeck_coefficient_by_axis_microvolt_per_K": {"best conducting": {"300 K": [718, 520, 320, 107], "600 K": [742, 543, 344, 133], "900 K": [762, 564, 364, 160]}, "second": {"300 K": [695, 498, 300, 102], "600 K": [840, 643, 447, 290], "900 K": [963, 764, 567, 374]}, "third": {"300 K": [682, 485, 287, 102], "600 K": [850, 653, 458, 303], "900 K": [953, 754, 557, 361]}}, "conductivity_over_relaxation_time_1e18_per_ohm_m_s": {"300 K": [0.0082, 0.082, 0.82, 8.1], "600 K": [0.0077, 0.077, 0.76, 7.3], "900 K": [0.0067, 0.067, 0.66, 6.1]}, "conductivity_over_relaxation_time_by_axis_1e18_per_ohm_m_s": {"best conducting": {"300 K": [0.025, 0.25, 2.5, 24], "600 K": [0.023, 0.23, 2.3, 22], "900 K": [0.02, 0.2, 2.0, 18]}, "second": {"300 K": [8.6e-06, 8.6e-05, 0.00084, 0.0073], "600 K": [9.2e-06, 9.2e-05, 0.00092, 0.01], "900 K": [1.7e-05, 0.00017, 0.0017, 0.021]}, "third": {"300 K": [4.3e-06, 4.3e-05, 0.00042, 0.0033], "600 K": [4.6e-06, 4.6e-05, 0.00046, 0.0051], "900 K": [8.5e-06, 8.5e-05, 0.00087, 0.011]}}, "fermi_level_below_the_valence_band_top_eV": {"300 K": [-0.18, -0.12, -0.05, 0.03], "600 K": [-0.37, -0.25, -0.13, 0.02], "900 K": [-0.58, -0.4, -0.22, -0.02]}, "conductivity_mass_in_electron_masses": {"300 K": [3.4, 3.4, 3.4, 3.5], "600 K": [3.7, 3.7, 3.7, 3.9], "900 K": [4.2, 4.2, 4.3, 4.6]}, "seebeck_mass_in_electron_masses": {"300 K": [5.7, 5.7, 5.5, 3.9], "600 K": [3.4, 3.4, 3.3, 2.6], "900 K": [2.7, 2.7, 2.6, 2.3]}, "highest_power_factor_over_relaxation_time_1e10_W_per_m_K2_s": {"300 K": 13, "600 K": 15, "900 K": 16}, "doping_at_that_power_factor_per_cm3": {"300 K": 4e+20, "600 K": 5e+20, "900 K": 7e+20}, "seebeck_coefficient_at_that_power_factor_microvolt_per_K": {"300 K": 189, "600 K": 192, "900 K": 192}, "gap_of_these_bands_eV": 8.68}, "ground_state": {"method": "r²SCAN", "program": "dft", "energy_above_hull_meV_per_atom": 0, "magnetic_order": "none"}, "notes_on_the_results": {"notes": ["The bands are r²SCAN's, corrected by a fit to HSE06's own levels at 40 k-points. Near the edges the fit misses a point that is left out of it by about 1 meV, on average.", "The bands have a gap of 8.68 eV, against a gap of 7.38 eV in r²SCAN with spin–orbit coupling.", "Within 0.3 eV of their top, the valence bands have maxima at Γ (one valley) and at a point near k = (−0.21, 0.13, 0.02) (2 valleys, 0.30 eV lower). Here k is in the reciprocal axes of the conventional cell. Valleys with a barrier of under 15 meV between them count as one.", "The values without an axis are for grains of all orientations side by side. In so low a symmetry the axes are the conductivity's principal ones, which are found anew at each doping and temperature. It can conduct under 5% as well along the second and along the third as it does at best, so the coefficient there is of little use."]}, "run_times": {"this_property": ["r²SCAN+SOC single point with band energies, 6 runs (18 atoms, 45 k-points): from 9 s (bands at 10 k-points) to 67 s (bands at 85 k-points) on 16 vCPUs, summing to 3.3 min.", "Gaussian-process model of a hybrid's correction to the bands, 3 runs: 2 s each on 4 vCPUs, summing to 6 s.", "HSE06+SOC single point with band energies, 2 runs (18 atoms, 16 k-points, light settings): 91 s (bands at 18 k-points) and 1.9 min (bands at 12 k-points) on 16 vCPUs (Intel Xeon).", "BoltzTraP2, band interpolation and Boltzmann transport (18 atoms, 8 bands, 291 irreducible k-points): 5 s on 4 vCPUs (AMD EPYC).", "BoltzTraP2, band interpolation and search for valleys (18 atoms, 8 bands, 291 irreducible k-points): 4 s on 4 vCPUs (AMD EPYC).", "Together these used 1.8 vCPU-hours."]}}